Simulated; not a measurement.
{"formula": "La2PtAgZn", "space_group": "P2_1/m", "property": "electric field gradients and quadrupole couplings", "method": {"name": "r²SCAN", "program": "dft", "known_error": "These runs use's own PAW data, which differ from the ground state's."}, "notes": ["The gradients are for atoms at rest. Vzz is the tensor's principal value of largest size. A coupling is the size of eQVzz/h, for the isotope's tabulated quadrupole moment Q (Stone, IAEA, INDC(NDS)-0833, 2021). A site's number counts its element's sites in the structure's order.", "Spin–orbit coupling is left out, which can move the gradients at and beside Pt. In our tests it moved some heavy elements' by next to nothing, and Bi's in Bi₂Se₃ by over half.", "We haven't compared a gradient at Pt with measurement, so the known error doesn't cover it."], "caution": "Some of these results are doubtful; see the notes after them.", "structure": {"cell": {"a": 7.594, "b": 4.6, "c": 7.643, "beta": 111.01}, "sites": [["La", "2e", 0.0436, 0.25, 0.2099], ["La", "2e", 0.6472, 0.25, 0.3672], ["Pt", "2e", 0.092, 0.25, 0.6175], ["Ag", "2e", 0.6531, 0.25, 0.8449], ["Zn", "2e", 0.3322, 0.25, 0.9533]], "relaxed_in": "r²SCAN", "starting_structure": "a calculated one from the Alexandria database"}, "values": {"sites": {"La1": {"Vzz_1e21_V_per_m2": 9.58, "asymmetry": 0.25, "isotope": "139La", "quadrupole_coupling_size_MHz": 47.7, "highest_NQR_line_MHz": 10.2}, "La2": {"Vzz_1e21_V_per_m2": 8.31, "asymmetry": 0.06, "isotope": "139La", "quadrupole_coupling_size_MHz": 41.4, "highest_NQR_line_MHz": 8.86}, "Pt": {"Vzz_1e21_V_per_m2": 31.1, "asymmetry": 0.39, "Vzz_axis": "at 84° to its shortest bond (to Zn)"}, "Ag": {"Vzz_1e21_V_per_m2": 10.2, "asymmetry": 0.01}, "Zn": {"Vzz_1e21_V_per_m2": -4.06, "asymmetry": 0.39, "isotope": "67Zn", "quadrupole_coupling_size_MHz": 12.0, "highest_NQR_line_MHz": 3.49}}}, "ground_state": {"method": "r²SCAN", "program": "dft", "energy_above_hull_meV_per_atom": 60, "magnetic_order": "none"}, "notes_on_the_results": {"notes": ["By Löwdin's projections in the DFT code, Pt's d orbitals hold 8.99 electrons, and dxy + dx²−y² − (dxz + dyz)/2 − dz² is +0.01, with z along the axis of Vzz. These counts move charge from anions to cations, so they compare only between sites with like neighbours, and to about 0.03 electron. A positive imbalance makes Vzz more positive, but uneven p orbitals, which aren't counted, often outweigh it.", "The gradient at Pt is what is left of large parts that cancel.", "At La1, La2, Ag and Zn, a coarser mesh of k-points may change the gradient by up to a quarter, or by 0.04 × 10²¹ V/m² where it is small."]}, "run_times": {"this_property": ["r²SCAN single point with electric field gradients (10 atoms, 1,584 k-points): 1.9 min on 16 vCPUs (Intel Xeon).", "r²SCAN single point with electric field gradients on a coarser k-mesh as a check (10 atoms, 792 k-points): 4.0 min on 4 vCPUs (Intel Xeon).", "r²SCAN single point (10 atoms, 336 k-points): 20 s on 16 vCPUs (AMD EPYC).", "Together these used 51 vCPU-minutes."]}}